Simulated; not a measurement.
{"step": "Al(C2H5)2(dmap)* → Al(C2H5)(dmap)* + C2H5*", "abbreviations": {"dmap": "1-dimethylamino-2-propoxide, C5H12NO"}, "face": "NiAl(100)", "about": "Part of a network of reactions for the thermal atomic layer deposition of NiAl on itself. The slab was cut from the crystal at rev-vdW-DF2's lattice (a = 2.881 Å), and is 8.6 Å thick, with its lowest 57% of atoms held and Al outermost. In rev-vdW-DF2 its surface energy is 26% above that of the lowest face that was tried, (110), at chemical potentials midway between those of the film's equilibria with its two neighbouring solids. In rev-vdW-DF2's tests of this slab with Cl, CO and an adatom, a finer k-mesh than the energies' moved an energy of adsorption by up to 0.02 eV (1.4%), a wider cell (where the site was the same) by 0.007 eV (0.4%), and more held layers by 0.03 eV (1.9%), where the percentages are of those energies' mean size.", "method": "Plane-wave PAW DFT in our DFT code. rev-vdW-DF2 made the structures and vibrations, from starts that learned potentials proposed, and r²SCAN+rVV10, optB88-vdW and RPBE are single points on those structures. optB88-vdW is close kin to rev-vdW-DF2, so their agreement shows little, and RPBE has no dispersion, so it binds large fragments too weakly. A star marks what is adsorbed. Each fragment is alone in its cell on a clean face, where a film that grows is crowded and rough. Energies are electronic, with no zero-point energy unless they say so. The slab is Al72Ni54, with its lowest 72 atoms held, in a cell of 1.49 nm² by 27.5 Å, with a dipole correction. Its k-mesh is 2×2 shifted for structures and 3×3 shifted for energies, which are extrapolated from a Gaussian smearing of 0.2 eV. Each energy had a search for lower electronic states. rev-vdW-DF2's also tested for a magnet, and the other methods have spin only where it found one. Wavenumbers are with the slab held still, so by the reduced mass the stretch of a bond to one of its atoms is too low, by up to about half where that atom is much the lighter. Reactants and products are each at their lowest found, and apart, from runs that aren't among those timed here. Free molecules and solids were relaxed in rev-vdW-DF2 too, in cells and meshes of their own, and each method has one cutoff for them and the slab. Atoms count as bonded within 1.22 times the sum of their covalent radii plus 0.1 Å, and hollows of different stacking aren't told apart.", "search": "The learned potential PET-MAD began 18 scans and 40 guesses with the bonds half made, and refined the lowest, which it also tried at 24 other places. Another learned potential climbed from 32 copies of the lowest tops. DFT tried 2 of the lowest paths, and a lower one may exist. Moves between sites and conformers are taken to be faster than the step. One calculator jumped between all these structures, which is the likely cause of any warning on its trajectory's energy.", "known_errors": ["Against 15 barriers of small molecules on Ru, Rh, Ir and NiAl, derived from measurements (three are those of functionals that match molecular beams, one of them RPBE), the mean absolute error was 0.41 eV (46% of the mean size) in rev-vdW-DF2, 0.50 (55%) in r²SCAN+rVV10, 0.35 (39%) in optB88-vdW and 0.16 (18%) in RPBE. On average rev-vdW-DF2 put the 7 from the gas 0.56 eV (77%) too low, the 5 splittings on the surface 0.29 eV (31%) too low and the 3 recombinations 0.28 eV (22%) too high. In rev-vdW-DF2, 29 differences between them of over 0.2 eV (0.87 on average) were 58% off, and 86% had the right sign. So rev-vdW-DF2 missed our pass mark (0.2 eV and 25%, with differences under 50% off and 85% right in sign). RPBE met it. Trends between faces are barely tested. No measured case had a halogen, a precursor or a large ligand, or was on Mo or a silicide.", "In all 26 whole reactions that were checked against tabulated enthalpies (of metal halides, carbonyls and RuO₄), all four methods put the way from the gaseous precursor to the film too far uphill, by a mean 1.6 to 1.9 eV a molecule (47% to 57% of the mean size). Their spread doesn't show this error, and how it's shared among the steps is unknown.", "A random 162 steps were searched again on PET-MAD alone, about three times as hard and from another seed. In rev-vdW-DF2 its top was over 0.1 eV lower (about 14% of a typical barrier) in 24, and that much higher in 11. Only 10 of the lower ones were converged saddles that lead to the products, and those were at most 0.5 eV lower.", "As a test of the program alone, VASP made r²SCAN+rVV10 single points on the same structures for 1099 steps of smaller fragments without spin. Its barriers differed from our DFT code's by a mean 0.004 eV (0.6% of their mean size), and by at most 0.03."], "outcome": "In DFT a rough band between a minimum of the reactants and one of the products showed no saddle above both, so the top is the highest minimum on it.", "top_above_the_reactants_eV": {"rev-vdW-DF2": 0.0, "r²SCAN+rVV10": 0.0, "optB88-vdW": 0.0, "RPBE": 0.0, "range": "0.00 eV, of values near zero (0.00 eV without RPBE)"}, "top_above_the_free_molecule_eV": {"rev-vdW-DF2": -2.31, "r²SCAN+rVV10": -2.52, "optB88-vdW": -2.42, "RPBE": -0.42, "range": "2.10 eV, 110% of their mean size (0.21 eV without RPBE)", "signs": "agree"}, "reaction_energy_eV": {"rev-vdW-DF2": -0.73, "r²SCAN+rVV10": -0.73, "optB88-vdW": -0.72, "RPBE": -0.97, "range": "0.25 eV, 32% of their mean size (0.01 eV without RPBE)", "signs": "agree"}, "rates": {"about": "By transition-state theory, at kT/h over the highest in free energy of the top and the two sides, with no tunnelling, diffusion or count of equivalent paths. Where two fragments meet, a constant is per site, and is to be multiplied by both coverages. The adsorbate's atoms vibrate harmonically on a rigid slab, with imaginary modes and those under 50 cm⁻¹ raised to that, which understates the entropy of what is loosely bound.", "°C": [200, 300, 400], "forward": {"rev-vdW-DF2_zero_point_change_to_the_top_eV": 0.0, "rev-vdW-DF2_prefactor_over_the_top_at_300_°C_per_s": "1.1e+13", "log10_rate_constant_per_s": {"rev-vdW-DF2": [13.0, 13.1, 13.1], "r²SCAN+rVV10": [13.0, 13.1, 13.1], "optB88-vdW": [13.0, 13.0, 13.1], "RPBE": [12.9, 13.0, 13.1], "range": [0.1, 0.1, 0.0], "range_without_RPBE": [0.0, 0.1, 0.0]}}, "backward": {"rev-vdW-DF2_zero_point_change_to_the_top_eV": 0.01, "rev-vdW-DF2_prefactor_over_the_top_at_300_°C_per_s": "1.3e+12", "log10_rate_constant_per_s": {"rev-vdW-DF2": [4.2, 5.7, 6.7], "r²SCAN+rVV10": [4.2, 5.7, 6.7], "optB88-vdW": [4.4, 5.8, 6.8], "RPBE": [1.6, 3.5, 4.8], "range": [2.8, 2.3, 2.0], "range_without_RPBE": [0.2, 0.1, 0.1]}}, "from_the_gas": {"about": "Of an ideal gas that is trapped at every collision, and then either leaves or takes this step, on 15 sites a nm².", "collisions_per_site_and_s_at_10_Pa": [5900.0, 5400.0, 4900.0], "log10_chance_per_collision": {"rev-vdW-DF2": [0.0, 0.0, 0.0], "r²SCAN+rVV10": [0.0, 0.0, 0.0], "optB88-vdW": [0.0, 0.0, 0.0], "RPBE": [-2.7, -3.2, -3.6], "range": [2.7, 3.2, 3.6], "range_without_RPBE": [0.0, 0.0, 0.0]}}}, "in_rev-vdW-DF2": {"apart": {"Al(C2H5)2(dmap)*": "Al to 3 Al; C to 1 Al; O to 1 Al; N to 1 Al", "Al(C2H5)(dmap)*": "Al to 4 Al; O to 1 Al; N to 1 Al", "C2H5*": "C to 1 Al"}, "along_the_path": {"before": {"eV_against_the_top_on_the_structures_mesh": 0.0, "parting_Al1–C2_Å": 2.38, "bonded": "Al to 3 Al; C to 1 Al; O to 1 Al; N to 1 Al"}, "top": {"eV_against_the_top_on_the_structures_mesh": 0.0, "parting_Al1–C2_Å": 2.38, "bonded": "Al to 3 Al; C to 1 Al; O to 1 Al; N to 1 Al"}, "after": {"eV_against_the_top_on_the_structures_mesh": -0.16, "parting_Al1–C2_Å": 3.82, "bonded": "Al to 2 Al; C to 1 Al; O to 1 Al; N to 1 Al"}}, "at_the_top": {"bonds_to_the_slab_Å": {"Al1–Al(s)": [2.48, 2.99, 3.15], "C2–Al(s)": [2.13], "O22–Al(s)": [1.92], "N26–Al(s)": [2.23]}, "own_bonds_Å": {"Al1–C2": 2.38, "C2–C5": 1.54, "Al1–C9": 2.0, "C9–C12": 1.54, "C16–C20": 1.52, "Al1–O22": 1.92, "C20–O22": 1.45, "C20–C23": 1.53, "C23–N26": 1.5, "N26–C27": 1.49, "N26–C31": 1.48}, "bader_charge_e": "not given, as its basins were doubtful", "work_function_eV": {"clean": 4.24, "with_it": 3.19}, "largest_move_of_a_slab_atom_Å": 0.2, "wavenumbers_cm-1": "50 66 74 75 89 106 112 124 138 158 171 183 199 200 216 218 219 230 239 262 276 294 308 320 335 354 369 394 448 484 506 513 553 594 601 797 829 870 889 900 909 936 941 967 969 977 996 1035 1072 1078 1119 1154 1161 1164 1167 1174 1204 1217 1279 1306 1355 1357 1361 1365 1370 1380 1391 1395 1402 1409 1420 1422 1429 1432 1434 1437 1438 1440 1443 1449 2764 2848 2890 2899 2909 2911 2912 2920 2923 2928 2949 2968 2968 2970 2974 2974 2983 2995 2997 3008 3016 3029", "structure_Å": "Al1 0.00 0.00 2.21; C2 -1.46 1.87 2.25; H3 -1.71 1.00 2.91; H4 -2.51 2.19 2.05; C5 -0.76 2.96 3.08; H6 -1.15 3.03 4.10; H7 0.33 2.82 3.13; H8 -0.93 3.93 2.59; C9 0.74 0.15 4.07; H10 0.71 -0.81 4.60; H11 0.12 0.84 4.67; C12 2.20 0.65 4.04; H13 2.29 1.63 3.55; H14 2.62 0.75 5.05; H15 2.85 -0.03 3.47; C16 -2.65 -2.54 3.50; H17 -2.81 -3.13 4.41; H18 -3.26 -2.97 2.69; H19 -3.00 -1.51 3.68; C20 -1.17 -2.53 3.12; H21 -0.60 -2.09 3.95; O22 -0.95 -1.65 1.98; C23 -0.68 -3.96 2.90; H24 -1.36 -4.50 2.21; H25 -0.77 -4.44 3.89; N26 0.72 -4.18 2.40; C27 1.10 -5.54 2.86; H28 1.08 -5.58 3.97; H29 2.11 -5.79 2.50; H30 0.39 -6.28 2.45; C31 1.68 -3.23 3.03; H32 1.51 -2.21 2.66; H33 1.58 -3.26 4.13; H34 2.70 -3.54 2.75; Al(s) -1.13 1.85 0.15; Al(s) 0.99 -0.04 -0.06; Al(s) -1.18 -2.02 0.11; Al(s) 0.87 -4.13 0.17"}}, "notes": ["Whatever has over nine atoms other than H is in a wider cell than the rest. Each energy is taken against its own cell's clean slab.", "Another path has a saddle in rev-vdW-DF2, at +0.17 eV from this top.", "No barrier was sought between the gas and its adsorbed state."], "run_times": ["a search for a fragment's poses with the learned potential PET-MAD (160 atoms): 1,970 s on 16 vCPUs (AMD EPYC).", "a search for a step's saddles with the learned potential PET-MAD (160 atoms): 1,940 s on 16 vCPUs (Intel Xeon).", "rev-vdW-DF2 search for a saddle and its ends in our DFT code, with the learned potential PET-MAD choosing the steps, 2 runs (160 atoms): 274 to 3,871 s each on 16 vCPUs (Intel Xeon).", "rev-vdW-DF2 relaxation of a slab in our DFT code (126 atoms): 69 s on 16 vCPUs (Intel Xeon).", "rev-vdW-DF2 single point on a slab in our DFT code, with a search for lower electronic states, 3 runs (126 to 160 atoms): 41 to 857 s each on 16 vCPUs (AMD EPYC).", "r²SCAN+rVV10 single point on a slab in our DFT code, with a search for lower electronic states, 2 runs (126 to 160 atoms): 311 to 876 s each on 16 vCPUs (Intel Xeon).", "optB88-vdW single point on a slab in our DFT code, with a search for lower electronic states, 2 runs (126 to 160 atoms): 79 to 259 s each on 16 vCPUs (AMD EPYC, Intel Xeon).", "RPBE single point on a slab in our DFT code, with a search for lower electronic states, 2 runs (126 to 160 atoms): 143 to 196 s each on 16 vCPUs (Intel Xeon).", "searches for saddles and their ends with a learned potential, and not DFT (160 atoms): 17 s on one shared H100.", "rev-vdW-DF2 force constants of an adsorbate by finite differences in our DFT code, 6 runs (160 atoms): 1,148 to 3,494 s each on 16 vCPUs (AMD EPYC, Intel Xeon)."]}